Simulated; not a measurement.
{"formula": "CaRh2Sn", "space_group": "P4/mmm", "property": "plasma frequency and Fermi velocity", "method": {"name": "r²SCAN", "program": "The DFT code and BoltzTraP2 26.3.1", "known_error": "In our tests on 28 metals, its plasma frequencies missed the measured ones by 13% in the median and were mostly too high, most of all in the magnets Fe and FeSn, at 1.7 and 2.6 times the measured."}, "notes": ["BoltzTraP2 interpolated the bands from 675 irreducible k-points. The sums over the Fermi surface are at 300 K, without spin–orbit coupling. The plasma frequency is Drude's, unscreened. All electrons are taken to have one mean free path λ, which isn't calculated. Correlations that make electrons heavier are left out."], "caution": "The crystal's structure or ground state is in some doubt; see the notes after the results.", "values": {"plasma_frequency_eV": 3.12, "rms_fermi_velocity_1e5_m_per_s": 5.6, "resistivity_times_mean_free_path_1e-16_ohm_m2": 29.9, "lowest_plasma_frequency_eV": 2.8, "highest_plasma_frequency_eV": 3.69, "resistivity_times_mean_free_path_along_best_axis_1e-16_ohm_m2": 20.8, "resistivity_times_mean_free_path_along_worst_axis_1e-16_ohm_m2": 38.2}, "structure": {"cell": {"a": 4.496, "c": 3.452}, "sites": [["Ca", "1a", 0, 0, 0], ["Rh", "2e", 0, 0.5, 0.5], ["Sn", "1c", 0.5, 0.5, 0]], "relaxed_in": "r²SCAN", "starting_structure": "a calculated one from the Open Quantum Materials Database"}, "ground_state": {"method": "r²SCAN", "program": "dft", "energy_above_hull_meV_per_atom": 49, "magnetic_order": "none"}, "notes_on_the_results": {"notes": ["The plasma frequency is 2.80 eV in the ab plane and 3.69 along c, with a root mean square of 3.12. On their own k-mesh, these sums have 0.21 states per eV and atom at the Fermi level.", "The resistivity times λ is 38.2 × 10⁻¹⁶ Ω m² in the ab plane and 20.8 along c, with a harmonic mean of 29.9.", "The remaining notes are on the crystal's structure and ground state.", "Another structure of this formula, one built by analogy with a form of CaRh₂Si, in space group P6_3/mmc, lies 41 meV per atom below the crystal."]}, "run_times": {"this_property": ["r²SCAN single point with band energies, 5 runs (4 atoms, 576 k-points): from 6 s (bands at 112 k-points) to 10 s (bands at 675 k-points) on 4 vCPUs (Intel Xeon), summing to 42 s.", "BoltzTraP2, band interpolation and Boltzmann transport, 3 runs (4 atoms, 4 bands): from 7 s (112 irreducible k-points) to 7 s (675 irreducible k-points) on 4 vCPUs (AMD EPYC), summing to 21 s.", "Together these used 4.2 vCPU-minutes."]}}